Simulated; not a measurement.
{"formula": "Mg17Zn11Al", "space_group": "Cm", "property": "Bader charges", "method": {"name": "r²SCAN, with Bader's analysis of the density", "program": "our DFT code", "known_error": "In our tests on over 100 crystals, our DFT code's and VASP's mean charges of an element differed by 0.01 e in the median, and by about 0.3 e at most, in perchlorates, where our DFT code's match a calculation with all the electrons."}, "notes": ["Sites are numbered by element in the order of the structure's list, and are given only where an element's atoms differ by 0.05 e or more.", "A Bader charge is not an oxidation state: in a salt it's usually smaller, and in an alloy it also counts how the atoms share the space.", "Our own script averages the atoms' charges, and gives any maximum of the density on a bond between two like atoms of a non-metal or metalloid to those atoms.", "Electrons between the atoms, as in an electride, count as an atom's unless the density has a maximum there."], "structure": {"cell": {"a": 10.171, "b": 14.483, "c": 8.845, "beta": 125.51}, "sites": [["Mg", "2a", 0, 0, 0], ["Mg", "2a", 0.0223, 0, 0.6263], ["Mg", "2a", 0.2796, 0, 0.568], ["Mg", "2a", 0.6807, 0, 0.2778], ["Mg", "2a", 0.6792, 0, 0.9331], ["Mg", "4b", 0.009, 0.3276, 0.2797], ["Mg", "4b", 0.0207, 0.3392, 0.6832], ["Mg", "4b", 0.1272, 0.1572, 0.8877], ["Mg", "4b", 0.1923, 0.1984, 0.598], ["Mg", "4b", 0.2212, 0.1449, 0.2844], ["Mg", "4b", 0.3797, 0.3014, 0.9651], ["Zn", "2a", 0.3177, 0, 0.1015], ["Zn", "4b", 0.1783, 0.3166, 0.0957], ["Zn", "4b", 0.2746, 0.4063, 0.6502], ["Zn", "4b", 0.3616, 0.3184, 0.4682], ["Zn", "4b", 0.4085, 0.0924, 0.9154], ["Zn", "4b", 0.4545, 0.4108, 0.2807], ["Al", "2a", 0.498, 0, 0.4657]], "relaxed_in": "r²SCAN", "starting_structure": "a calculated one from the Alexandria database"}, "values": {"mean_charges_e": {"Mg": 1.4, "Zn": -2.01, "Al": -1.67}, "charges_of_unlike_sites_e": {"Mg1": 1.38, "Mg2": 1.43, "Mg3": 1.39, "Mg4": 1.54, "Mg5": 1.44, "Mg6": 1.43, "Mg7": 1.39, "Mg8": 1.38, "Mg9": 1.37, "Mg10": 1.38, "Mg11": 1.37, "Zn1": -2.1, "Zn2": -2.04, "Zn3": -2.02, "Zn4": -2.06, "Zn5": -1.93, "Zn6": -1.97}, "mean_basin_volumes_Å3": {"Mg": 7.8, "Zn": 33.0, "Al": 33.9}}, "ground_state": {"method": "r²SCAN", "program": "our DFT code", "energy_above_hull_meV_per_atom": 31, "magnetic_order": "none"}, "run_times": {"this_property": ["Our DFT code, r²SCAN single point with Bader charges (29 atoms, 192 k-points): 4.1 min on 16 vCPUs (Intel Xeon)."]}}